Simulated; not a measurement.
{"formula": "Li2CdPuCl8", "space_group": "P2/m", "property": "band gap", "method": {"name": "HSE06, without phonons or spin–orbit coupling", "program": "dft", "known_error": "We have no test on such magnets, and in our tests on four magnetic dioxides of actinides HSE06 missed the measured gap by 0.3 eV on average."}, "notes": ["The least direct gap is taken within one spin.", "HSE06's band edges were sought on its k-mesh, at points where the ground state's bands lie at or near their edges, and where its own levels pointed to a narrower gap. So a place that symmetry doesn't fix is usually taken from those bands, and is only rough.", "Spin–orbit coupling, which is left out, splits a partly filled f shell, and may change this gap markedly.", "Coordinates of k are in the reciprocal axes of the conventional cell.", "The remaining notes are on the crystal's structure and ground state.", "A partly filled 5f shell has several states in r²SCAN, and a calculation can end in one that is up to 0.1 eV per atom above the lowest, with another gap and another ranking of the magnetic orders.", "r²SCAN puts the filled 5f levels of plutonium too high and the empty ones too low, so the real gap may be much wider than r²SCAN's, as it was by 1.5 to 2 eV in our tests of three dioxides.", "r²SCAN+rVV10 can choose the wrong magnetic order, or give one to a crystal that really has none."], "caution": "The crystal's structure or ground state is in some doubt; see the notes after the results.", "values": {"band_gap_eV": 2.15, "gap_type": "indirect, but nearly direct", "valence_top_at": "near k = (0.25, 0.5, 0.28)", "conduction_bottom_at": "near k = (0.34, 0, 0.18)", "least_direct_gap_eV": 2.16, "least_direct_gap_at": "near k = (0.25, 0.5, 0.28)", "band_gap_with_spin_orbit_eV": null}, "structure": {"cell": {"a": 5.909, "b": 7.881, "c": 6.167, "beta": 92.78}, "sites": [["Li", "2i", 0, 0.2234, 0], ["Cd", "1g", 0.5, 0, 0.5], ["Pu", "1h", 0.5, 0.5, 0.5], ["Cl", "2m", 0.2281, 0, 0.1735], ["Cl", "2n", 0.2256, 0.5, 0.1632], ["Cl", "4o", 0.2643, 0.2566, 0.6706]], "relaxed_in": "r²SCAN+rVV10", "starting_structure": "a calculated one from the Alexandria database"}, "ground_state": {"method": "r²SCAN+rVV10", "program": "dft", "energy_above_hull_meV_per_atom": 46, "band_gap_eV": 1.06, "band_gap_with_spin_orbit_eV": 1.24, "magnetic_order": "ferromagnetic", "kind_of_order_is_decided_in_this_method": false}, "notes_on_the_results": {"notes": ["Both edges belong to the majority spin.", "HSE06 with spin–orbit coupling isn't set up here for magnets. The change that the coupling makes in r²SCAN+rVV10 would leave a gap of 2.32 eV, but what it does to this partly filled shell there needn't hold in HSE06.", "The remaining notes are on the crystal's structure and ground state.", "The ground state's moments on plutonium are the spins alone, without the orbital moments that spin–orbit coupling brings. The real moments on plutonium, and their order, may be quite different, or they may vanish.", "The magnetic order is undecided, since the lowest states are too close to rank with confidence."]}, "run_times": {"this_property": ["HSE06 single point with band energies, 2 runs (12 atoms, 36 k-points, bands at 9 k-points, spin-polarised): 4.3 to 9.2 min each on 16 vCPUs.", "PBEsol+U single point, 2 runs (12 atoms, 8 k-points, spin-polarised): 11 to 16 s each on 4 vCPUs (Intel Xeon).", "PBEsol+U search for the lowest filling of the orbitals (12 atoms, 8 k-points, spin-polarised, light settings): 1.7 min on 4 vCPUs (Intel Xeon).", "Together these used 3.7 vCPU-hours."]}}